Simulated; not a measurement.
{"formula": "RbAgMnSe2", "space_group": "Cmme", "property": "magnetic ground state among collinear orders", "method": {"name": "r²SCAN+rVV10", "program": "dft", "known_error": "On insulators without a U in our tests, it told rightly whether a magnet has a net moment or is an antiferromagnet in 124 of 135, missed measured ordered moments by 0.4 μB on average, and gave an order to 9 of 22 that really have none. Its competing phases and elements may have used any of our builds. Put on one zero, their energies agreed within 0.13 meV per atom in nine of ten, but about one magnetic run in fifty ended in another state."}, "notes": ["The moments are spins alone, and a site's is that within a sphere whose radius is about 0.4 of its atom's shortest bond.", "Without a U, the gap in r²SCAN+rVV10 of a compound with moments on an open d shell can be several times too narrow."], "caution": "Some of these results are doubtful; see the notes after them.", "structure": {"cell": {"a": 5.983, "b": 14.194, "c": 6.275}, "sites": [["Rb", "4g", 0, 0.25, 0.2306], ["Ag", "4c", 0, 0, 0], ["Mn", "4b", 0.25, 0, 0.5], ["Se", "8m", 0, 0.1139, 0.7016]], "relaxed_in": "r²SCAN+rVV10", "starting_structure": "a calculated one from the Alexandria database"}, "values": {"magnetic_order": "antiferromagnetic", "kind_of_order_is_decided_in_this_method": true, "net_moment_μB_per_formula_unit": 0.0, "site_moments_μB": {"Mn": [4.14, -4.14]}, "list_of_orders": [{"order": "the ground state's order (spins opposed in all of the Mn–Mn pairs at 3.08 Å, none at 6.15 Å, all at 6.19 Å and all at 7.14 Å)", "energy_meV_per_magnetic_atom": -201}, {"order": "spins opposed in all of the Mn–Mn pairs at 3.08 Å, none at 6.15 Å, all at 6.19 Å and none at 7.14 Å", "energy_meV_per_magnetic_atom": -198}, {"order": "spins opposed in all of the Mn–Mn pairs at 3.08 Å, none at 6.15 Å, none at 6.19 Å and all at 7.14 Å", "energy_meV_per_magnetic_atom": -198}, {"order": "spins opposed in all of the Mn–Mn pairs at 3.08 Å, none at 6.15 Å, none at 6.19 Å and none at 7.14 Å", "energy_meV_per_magnetic_atom": -196}, {"order": "parallel spins", "energy_meV_per_magnetic_atom": 0}]}, "ground_state": {"method": "r²SCAN+rVV10", "program": "dft", "energy_above_hull_meV_per_atom": 10}, "notes_on_the_results": {"notes": ["By their coarse meshes of k-points, the list's energies can be several meV off.", "Spins are opposed in all of the Mn–Mn pairs at 2.99 Å.", "This is the lowest state found from ten collinear starts. The list's distances and energies, per Mn, are from rougher runs with fewer k-points, on the structure relaxed from parallel spins. With the two compared states relaxed and with the full k-points, this state lies 223 meV per Mn below parallel spins. The list leaves out further states, from −103 up."]}}